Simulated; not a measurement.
{"material": "amorphous LaScO₃ on Si", "family": "amorphous insulators on silicon, germanium and other cubic channels", "design": {"channel": "Si", "host": "La", "guest": "Sc", "share": 0.5, "nitrogen": 0}, "what": "one cell of amorphous LaScO₃", "formula": "La20Sc20O60", "method": "Quenched from the melt with the learned potential PET-MAD, which also gave the vibrations, and relaxed with its cell in r²SCAN (our DFT code). The gap with vibrations is from one snapshot, so its difference from the gap at rest is noisy. A gap is at Γ. It passes over one filled level for every 20 anions, and up to as many empty ones that are spread over fewer than ten atoms. The optical permittivity is from r²SCAN in VASP.", "check_against_measurements": {"summary": "This method failed its check, against internal photoemission from one group on 12 channels and photoemission from seven groups on silicon. Between channels, a change in the insulator's conduction edge over the channel's valence edge was 0.68 eV off (root mean square), where 0.5 was allowed and predicting no change gives 0.70. A change of insulator was 0.69 eV off for electrons, against 0.64, and 0.87 for holes, against 0.92. Without silica, both were about twice as far off as predicting no change. Against internal photoemission, the conduction edges of insulators other than silica lay 0.5 eV too low on silicon, on average, and 0.5 eV too high on germanium. Barriers for holes were 0.7 eV too high on average, and Al₂O₃'s and HfO₂'s on silicon 0.9 to 2.3 eV too high. Nine of the alloy channels weren't compared, SiGe among them. The channel's gap, which the barrier for electrons subtracts, is unchecked, as are the density, the permittivity and the bonds.", "properties": {}}, "caveats": ["By our own rule, a cell is partly crystallised if its cations' strongest Bragg peak is over half a perfect crystal's. Glassy ones have 0.15 to 0.4 of it, and some lie between.", "The hybrid's gaps of these glasses can miss those of real films by about 2 eV either way. Silica's is 9.9 eV against a measured 8.9 (Afanas'ev and Stesmans, 2000)."], "quench_ps": 13.8, "partly_crystallised": false, "density_g_cm3": 5.186, "optical_permittivity_zz": 4.232, "gap_ev": {"r2scan": 4.153, "hse06": 5.182, "dielectric_dependent_pbe0": 5.809, "dielectric_dependent_pbe0_with_vibrations": 5.595}, "cations": {"La": {"anions_around": 6.75, "median_bond_angstrom": 2.476}, "Sc": {"anions_around": 5.55, "median_bond_angstrom": 2.095}}, "largest_force_left_ev_angstrom": 0.014, "structure_from_learned_potential": {"lattice_angstrom": [[11.402, 0.0, 0.0], [0.0, 11.402, 0.0], [0.0, 0.0, 11.402]], "sites_fractional": [["Sc", 0.5821, 0.7711, 0.3432], ["Sc", 0.2594, 0.5993, 0.8682], ["O", 0.0147, 0.2839, 0.8534], ["La", 0.1659, 0.2884, 0.4061], ["La", 0.4677, 0.268, 0.1954], ["O", 0.2454, 0.9455, 0.6937], ["Sc", 0.4757, 0.396, 0.8405], ["La", 0.1405, 0.79, 0.067], ["O", 0.3209, 0.7646, 0.9505], ["O", 0.2149, 0.1541, 0.836], ["Sc", 0.6517, 0.048, 0.2828], ["O", 0.6106, 0.4557, 0.1725], ["Sc", 0.9216, 0.4178, 0.5214], ["La", 0.5045, 0.2865, 0.5369], ["O", 0.4164, 0.0054, 0.8982], ["O", 0.9969, 0.8048, 0.5544], ["O", 0.4999, 0.8326, 0.4867], ["Sc", 0.6834, 0.463, 0.6813], ["O", 0.7144, 0.8652, 0.9699], ["O", 0.2178, 0.8965, 0.4454], ["La", 0.921, 0.0111, 0.1466], ["La", 0.6727, 0.1413, 0.9593], ["Sc", 0.055, 0.1086, 0.8973], ["O", 0.9308, 0.2308, 0.5495], ["O", 0.5446, 0.1739, 0.358], ["O", 0.5022, 0.8211, 0.7351], ["O", 0.5885, 0.728, 0.1467], ["O", 0.5091, 0.2792, 0.9794], ["La", 0.6266, 0.963, 0.6262], ["O", 0.9765, 0.0292, 0.7624], ["Sc", 0.2388, 0.7735, 0.3267], ["O", 0.9032, 0.3861, 0.3342], ["La", 0.4613, 0.6625, 0.5862], ["O", 0.1066, 0.0039, 0.0348], ["La", 0.1287, 0.6361, 0.5884], ["La", 0.4557, 0.8978, 0.0927], ["Sc", 0.3462, 0.8533, 0.7989], ["Sc", 0.8694, 0.8909, 0.8703], ["O", 0.214, 0.1747, 0.5766], ["La", 0.618, 0.7204, 0.8688], ["O", 0.6696, 0.3766, 0.8317], ["O", 0.055, 0.2091, 0.1747], ["Sc", 0.9984, 0.5461, 0.2736], ["Sc", 0.9009, 0.3055, 0.1714], ["La", 0.711, 0.5196, 0.3461], ["Sc", 0.3349, 0.5261, 0.3331], ["O", 0.1402, 0.5961, 0.9997], ["O", 0.8674, 0.4767, 0.6863], ["O", 0.8743, 0.0721, 0.9611], ["O", 0.5167, 0.5972, 0.3676], ["O", 0.1623, 0.4663, 0.2895], ["O", 0.7654, 0.893, 0.2318], ["O", 0.6897, 0.1168, 0.7518], ["O", 0.8437, 0.6413, 0.234], ["O", 0.0808, 0.723, 0.2667], ["O", 0.9422, 0.7298, 0.8192], ["O", 0.2708, 0.9212, 0.1957], ["Sc", 0.8607, 0.1371, 0.4142], ["La", 0.1761, 0.3399, 0.7353], ["O", 0.1226, 0.538, 0.7703], ["O", 0.2991, 0.6886, 0.7172], ["Sc", 0.7725, 0.7523, 0.1061], ["O", 0.7603, 0.8549, 0.7362], ["O", 0.3614, 0.3738, 0.4234], ["O", 0.6557, 0.6325, 0.6886], ["O", 0.933, 0.8228, 0.0509], ["Sc", 0.1991, 0.0925, 0.1657], ["Sc", 0.3223, 0.1016, 0.691], ["O", 0.4061, 0.2503, 0.7567], ["O", 0.4604, 0.0857, 0.5829], ["O", 0.3013, 0.4285, 0.8891], ["O", 0.2846, 0.1574, 0.3056], ["O", 0.2942, 0.2062, 0.0766], ["O", 0.7052, 0.3914, 0.5196], ["O", 0.278, 0.6454, 0.4541], ["O", 0.0982, 0.4218, 0.5543], ["O", 0.4991, 0.4557, 0.6694], ["O", 0.9798, 0.0185, 0.375], ["La", 0.1859, 0.4005, 0.0865], ["La", 0.0802, 0.9877, 0.5757], ["O", 0.7243, 0.7217, 0.4399], ["O", 0.7326, 0.0316, 0.4544], ["O", 0.5179, 0.5448, 0.9556], ["O", 0.3461, 0.6819, 0.2146], ["La", 0.9028, 0.8027, 0.367], ["O", 0.5672, 0.0827, 0.1214], ["La", 0.381, 0.0071, 0.4099], ["La", 0.8427, 0.6981, 0.6386], ["Sc", 0.6774, 0.4444, 0.0054], ["La", 0.9559, 0.5467, 0.9051], ["O", 0.8024, 0.1561, 0.2458], ["O", 0.7642, 0.5993, 0.9814], ["O", 0.3681, 0.4476, 0.1712], ["O", 0.5198, 0.9259, 0.2816], ["La", 0.8531, 0.223, 0.7394], ["O", 0.9847, 0.4533, 0.1153], ["O", 0.7801, 0.3073, 0.0425], ["Sc", 0.3705, 0.1718, 0.9237], ["Sc", 0.4828, 0.5824, 0.1317], ["O", 0.9437, 0.5851, 0.4559]]}, "structure_after_r2scan": {"lattice_angstrom": [[11.555, -0.08, -0.141], [-0.08, 11.169, -0.036], [-0.141, -0.036, 11.508]], "sites_fractional": [["Sc", 0.5793, 0.7683, 0.3463], ["Sc", 0.2527, 0.6, 0.8666], ["O", 0.0228, 0.2924, 0.8646], ["La", 0.165, 0.2896, 0.4018], ["La", 0.4674, 0.2681, 0.1895], ["O", 0.2487, 0.9414, 0.6894], ["Sc", 0.476, 0.398, 0.8381], ["La", 0.1326, 0.7892, 0.064], ["O", 0.3105, 0.7671, 0.948], ["O", 0.2135, 0.1483, 0.8299], ["Sc", 0.6516, 0.0484, 0.281], ["O", 0.6075, 0.4526, 0.1724], ["Sc", 0.9245, 0.4142, 0.5256], ["La", 0.5032, 0.289, 0.5293], ["O", 0.4182, 0.0041, 0.8973], ["O", 0.9989, 0.806, 0.5575], ["O", 0.5024, 0.8324, 0.4873], ["Sc", 0.6846, 0.4592, 0.6809], ["O", 0.7168, 0.8705, 0.9705], ["O", 0.2137, 0.9032, 0.439], ["La", 0.9191, 0.0142, 0.1469], ["La", 0.6685, 0.1305, 0.9591], ["Sc", 0.0591, 0.1114, 0.9002], ["O", 0.9304, 0.2265, 0.5604], ["O", 0.5452, 0.1777, 0.3537], ["O", 0.5037, 0.8202, 0.7358], ["O", 0.5897, 0.7274, 0.1469], ["O", 0.5099, 0.2782, 0.9762], ["La", 0.629, 0.9617, 0.6226], ["O", 0.9798, 0.0316, 0.7643], ["Sc", 0.2371, 0.7765, 0.3236], ["O", 0.9103, 0.3731, 0.3408], ["La", 0.4622, 0.6593, 0.588], ["O", 0.1031, 0.0031, 0.0351], ["La", 0.1349, 0.6394, 0.5839], ["La", 0.4489, 0.8891, 0.0963], ["Sc", 0.3486, 0.852, 0.7974], ["Sc", 0.8702, 0.8944, 0.8728], ["O", 0.218, 0.175, 0.5724], ["La", 0.625, 0.7204, 0.866], ["O", 0.6667, 0.3812, 0.8336], ["O", 0.0565, 0.2099, 0.1759], ["Sc", 0.9988, 0.5464, 0.2772], ["Sc", 0.9009, 0.3042, 0.172], ["La", 0.7118, 0.5182, 0.3484], ["Sc", 0.3374, 0.5292, 0.331], ["O", 0.1367, 0.5905, 0.9975], ["O", 0.8675, 0.468, 0.6908], ["O", 0.876, 0.0764, 0.9581], ["O", 0.5186, 0.5922, 0.3697], ["O", 0.163, 0.4698, 0.2884], ["O", 0.766, 0.8948, 0.2314], ["O", 0.69, 0.1169, 0.7535], ["O", 0.8424, 0.6377, 0.237], ["O", 0.0792, 0.7221, 0.2667], ["O", 0.9402, 0.7299, 0.8296], ["O", 0.2681, 0.9209, 0.1939], ["Sc", 0.8581, 0.1451, 0.4151], ["La", 0.1755, 0.3392, 0.7338], ["O", 0.1164, 0.5429, 0.7666], ["O", 0.3036, 0.6818, 0.7158], ["Sc", 0.7716, 0.7502, 0.1085], ["O", 0.7636, 0.8564, 0.7371], ["O", 0.3591, 0.3783, 0.4244], ["O", 0.6621, 0.6316, 0.6853], ["O", 0.9303, 0.8228, 0.0585], ["Sc", 0.1995, 0.0928, 0.1647], ["Sc", 0.3259, 0.1012, 0.6863], ["O", 0.4006, 0.252, 0.7576], ["O", 0.4633, 0.0865, 0.5825], ["O", 0.3014, 0.4303, 0.8851], ["O", 0.287, 0.1612, 0.302], ["O", 0.2912, 0.2043, 0.071], ["O", 0.7052, 0.3896, 0.5179], ["O", 0.281, 0.6494, 0.4512], ["O", 0.0996, 0.4223, 0.552], ["O", 0.5028, 0.4545, 0.6676], ["O", 0.9749, 0.0247, 0.3799], ["La", 0.1812, 0.3999, 0.0866], ["La", 0.0804, 0.9944, 0.576], ["O", 0.7254, 0.724, 0.4388], ["O", 0.7306, 0.0357, 0.4533], ["O", 0.5184, 0.5475, 0.956], ["O", 0.3542, 0.6897, 0.2165], ["La", 0.9003, 0.805, 0.3692], ["O", 0.565, 0.0794, 0.1209], ["La", 0.3826, 0.0083, 0.4081], ["La", 0.8498, 0.6975, 0.6445], ["Sc", 0.6756, 0.4418, 0.0066], ["La", 0.953, 0.5361, 0.9056], ["O", 0.8003, 0.1575, 0.2445], ["O", 0.7653, 0.5979, 0.9841], ["O", 0.3646, 0.4494, 0.1692], ["O", 0.5183, 0.9251, 0.2832], ["La", 0.8554, 0.2206, 0.7483], ["O", 0.9821, 0.4553, 0.1201], ["O", 0.7806, 0.3064, 0.0409], ["Sc", 0.3676, 0.1709, 0.9211], ["Sc", 0.4842, 0.5797, 0.1291], ["O", 0.9398, 0.5833, 0.4584]]}, "run_times": ["r²SCAN and HSE06 on the channel's crystal in our DFT code (8 atoms): 26 s on 16 vCPUs (Intel Xeon).", "melt, quench and vibrations of the glass with PET-MAD, 6 runs (100 atoms): 2,043 to 2,118 s each on 4 vCPUs (AMD EPYC).", "r²SCAN relaxation of the glass in our DFT code, 6 runs (100 atoms): 109 to 695 s each on 16 vCPUs (AMD EPYC, Intel Xeon).", "levels of the glass in our DFT code, once with HSE06 and twice with dielectric-dependent PBE0, 6 runs (100 atoms): 292 to 590 s each on 16 vCPUs (AMD EPYC, Intel Xeon).", "melt and quench of the insulator on the channel with PET-MAD, 10 runs (214 atoms): 455 to 1,209 s each on 16 vCPUs (AMD EPYC, Intel Xeon).", "r²SCAN relaxation of the stack in our DFT code, 10 runs (214 atoms): 122 to 352 s each on 16 vCPUs (AMD EPYC, Intel Xeon)."]}